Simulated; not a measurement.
{"formula": "TlWOCl4", "space_group": "C2/m", "property": "effective masses", "method": {"name": "r²SCAN+U+rVV10 without spin–orbit coupling or phonons, as the bare bands' conductivity masses, averaged over each edge's carriers at 300 K", "program": "The DFT code and BoltzTraP2 26.3.1", "known_error": "We have no test on magnets, whose masses depend strongly on the functional and the U."}, "notes": ["The layers lie in the bc plane.", "A carrier's mass is the harmonic mean over directions.", "The distance to the next band is the least at one k-point, among the states within 0.1 eV of the edge.", "Spin–orbit coupling on its heavy atoms can change the masses markedly.", "The moments are held in their order, which a real crystal may have lost at 300 K. Another order, even of nearly the same energy, can halve or double a heavy mass.", "Values are capped at 50 mₑ. A heavier mass is only rough, and the interpolation's noise can make it far too light.", "These masses can depend strongly on the U, and with the same U two codes differed by a quarter in one of our tests. Real carriers in such a crystal may hop as small polarons, which are left out.", "The remaining notes are on the crystal's structure and ground state.", "The magnetic orders were compared without spin–orbit coupling, which is strong on W, and can change which is lowest.", "r²SCAN+U+rVV10 can choose the wrong magnetic order, or give one to a crystal that really has none.", "A U can give moments to a compound with one d electron that really has none, as it does the metal SrVO₃, and VO₂, whose ions really pair."], "caution": "The crystal's structure or ground state is in some doubt; see the notes after the results.", "values": {"electron_mass_mₑ": 1.6, "electron_masses_by_direction_mₑ": {"along b": 0.58, "along a": 11, "normal to the ab plane": "over 50"}, "electron_mass_within_layers_mₑ": 1.1, "electron_density_of_states_mass_mₑ": 4.9, "effective_density_of_conduction_states_at_300_K_per_cm3": 2.7e+20, "distance_to_the_next_conduction_band_of_its_spin_eV": 0.01, "hole_mass_mₑ": 1.9, "hole_masses_by_direction_mₑ": {"at 19° from [10−1]": 1.2, "at 8° from [101]": 2.6, "along b": 2.7}, "hole_mass_within_layers_mₑ": 1.8, "hole_density_of_states_mass_mₑ": 1.9, "effective_density_of_valence_states_at_300_K_per_cm3": 6.3e+19, "distance_to_the_next_valence_band_of_its_spin_eV": 0.88}, "structure": {"cell": {"a": 12.139, "b": 3.777, "c": 7.54, "beta": 109.38}, "sites": [["Tl", "2a", 0, 0, 0], ["W", "2d", 0, 0.5, 0.5], ["O", "2c", 0, 0, 0.5], ["Cl", "4i", 0.3501, 0, 0.2004], ["Cl", "4i", 0.3596, 0, 0.6559]], "relaxed_in": "r²SCAN+U+rVV10 (U = 3 eV on W)", "starting_structure": "a calculated one, made by putting other elements into a structure from the Materials Project or the Crystallography Open Database and relaxing it with the learned potential PET-OMat"}, "ground_state": {"method": "r²SCAN+U+rVV10", "program": "dft", "energy_above_hull_meV_per_atom": 0, "magnetic_order": "antiferromagnetic"}, "notes_on_the_results": {"notes": ["Electrons: 0.58 mₑ along b, 11.0 along a and 500 normal to the ab plane, with a harmonic mean of 1.64. Within the layers the mass runs from 0.58 mₑ along b to 89 along c, with a harmonic mean of 1.14. Their density-of-states mass, with all bands and valleys, is 4.88 mₑ. At the edge's own wavevector, the next band of its spin lies 0.12 eV higher. Among the states within 0.1 eV of the edge, that vertical distance falls to about 0.01 eV.", "The magnetic cell is twice as large as the crystal's primitive cell. That folds the bands, so the next band can be the same one, brought from another wavevector.", "The remaining notes are on the crystal's structure and ground state.", "The gap in r²SCAN+U+rVV10 may be too narrow, but a U on Mo or W can also open a gap in a crystal that is really a metal."]}, "run_times": {"this_property": ["r²SCAN+U+rVV10 single point with band energies, 5 runs (14 atoms, 120 k-points, spin-polarised): from 24 s (bands at 64 k-points) to 51 s (bands at 320 k-points) on 16 vCPUs (AMD EPYC), summing to 3.0 min.", "BoltzTraP2, band interpolation and Boltzmann transport (14 atoms, 6 bands, 487 irreducible k-points): 6 s on 4 vCPUs (AMD EPYC).", "Together these used 49 vCPU-minutes."]}}